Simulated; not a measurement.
{"formula": "AlAs", "space_group": "P6_3mc", "property": "point defect", "of": {"defect": "Ti on Al's site"}, "method": {"name": "r²SCAN supercell at one k-point, searched from several starting structures in PBEsol, corrected for its size, and set against HSE06's band edges", "program": "VASP 6.6.1, with our DFT code for the band edges and the permittivity, and pydefect 0.10.1 for the correction", "known_error": "Twenty-nine levels of Ti to Cu, nearly all in tetrahedral semiconductors, were 0.2 eV from measured ones on average, but both in gaps of over 3.5 eV were 0.8 too high; formation energies were 0.5 eV off for Schottky and Frenkel pairs, nearly all in halides, and a like calculation of neutral oxygen vacancies was 0.8 eV off."}, "notes": ["Charges from +1 to −3 were calculated, in a supercell of 48 atoms whose images lie 10.4 Å apart. There, at one mean-value k-point, away from Γ, VASP relaxed 25 defect structures with PBEsol, and then, with r²SCAN, the best at each charge that the defect held. A relaxation stops, often at its first step in the second functional, once it is predicted to gain under 4 meV more in the first or 8 meV in the second, and that gain is counted. One that runs out of steps may have up to 50 meV left. The size correction (after Kumagai and Oba) uses a static permittivity of 10.0 to 10.7 by axis.", "Where Ti has a partly filled d or f shell, its levels are less sure, since r²SCAN misplaces such a shell.", "Each charge's spin was chosen at a k-point that splits degenerate levels, and in PBEsol unless another came close there, so a higher one may be the true one. Only the nearest neighbours are listed, so longer bonds may be left out.", "The remaining notes are on the crystal's structure and ground state.", "The gap in r²SCAN is typically 20 to 30% too narrow, by our tests."], "caution": "Some of these results are doubtful; see the notes after them.", "values": {"host_band_gap_eV": 2.39, "stable_charges": [1, 0, -1], "transition_levels": [{"charges": "+1/0", "above_valence_band_eV": 0.91, "below_conduction_band_eV": 1.49}, {"charges": "0/-1", "above_valence_band_eV": 1.7, "below_conduction_band_eV": 0.7}], "formation_energy_with_fermi_level_at_valence_band_top_eV": {"+1": 0.82, "0": 1.72, "-1": 3.42, "-2": 6.43}, "formation_energy_with_fermi_level_in_mid_gap_eV": 1.72, "growth_for_these_energies": {"favours_the_defect": "most", "chemical_potentials_from_elements_at_0_K_eV": {"Ti": -1.1, "Al": -0.22}, "in_equilibrium_with": ["solid TiAs from the Materials Project"]}, "unpaired_electrons": {"+1": 0, "0": 1, "-1": 2}, "capture_of_a_carrier": {"charge_before": 1, "captures": "electron", "zero_phonon_line_eV": 1.49, "relaxation_energy_eV": 0.14, "mean_phonon_energy_meV": 38, "huang_rhys_factor": 3.7, "classical_barrier_to_nonradiative_capture_eV": 3.19, "emission_peak_if_radiative_eV": 1.35, "emission_width_at_300_K_eV": 0.22}}, "structure": {"cell": {"a": 4.007, "c": 6.586}, "sites": [["Al", "2b", "1/3", "2/3", 0], ["As", "2b", "1/3", "2/3", 0.3744]], "relaxed_in": "r²SCAN", "starting_structure": "a calculated one from the Alexandria database"}, "ground_state": {"method": "r²SCAN", "program": "our DFT code", "energy_above_hull_meV_per_atom": 6, "magnetic_order": "none"}, "notes_on_the_results": {"notes": ["Aligned by the mean electrostatic potential, HSE06's valence-band top lies 0.22 eV below r²SCAN's, and its conduction-band bottom 0.05 eV above r²SCAN's, whose gap is 2.12 eV with the supercell's settings. Unless it is said below, a deep level stays put while those edges move, so its depth changes by that edge's shift.", "At a charge of +1, it has 4 As at 2.48 Å, where Al had 4 As at 2.46 Å. At a charge of 0, with one unpaired electron and 89% of the atoms' spin on one Ti, it has 4 As at 2.53 Å, where Al had 4 As at 2.46 Å. At a charge of −1, with two unpaired electrons and 91% of the atoms' spin on one Ti, it has 4 As at 2.56 Å, where Al had 4 As at 2.46 Å.", "At a charge of +1 the defect can capture an electron from the conduction-band bottom, which frees 1.49 eV. The atoms then move, by 1.1 amu^½ Å in mass-weighted distance, and give 0.14 eV to phonons, so the emission peaks at 1.35 eV. Of that relaxation, 0.04 eV is the correction for the cell's size, mostly for the ions' polarisation beyond it. The motion and its forces are only those within the cell. By the forces that set off that motion, the phonons' mean energy is 38 meV, and so the Huang–Rhys factor is 3.7. That makes the band 0.17 eV wide at half its height in the cold, and 0.22 eV at 300 K. The two states' parabolas cross 3.2 eV up, which is the classical barrier to capture without light. Any error in HSE06's gap passes into these energies. Stiff modes rule the phonons' mean energy, so the Huang–Rhys factor is a lower bound. This isn't the light of a transition within Ti's own d or f shells, which wasn't calculated. In our tests in GaN, this method's emission peaks were 0.15 to 0.9 eV too low.", "With the Fermi level at the valence-band top, the formation energy is 9.86 eV at a charge of −3. By these runs that charge is never stable, and in a larger cell the defect may not keep it.", "The remaining notes are on the crystal's structure and ground state.", "The crystal lies 6 meV per atom above another structure of this formula, a measured one (COD 1540257) in space group F-43m."]}, "run_times": {"this_property": ["Our DFT code, r²SCAN single point (4 atoms, 144 k-points): 5 s on 4 vCPUs (Intel Xeon).", "Our DFT code, HSE06 single point with band energies (4 atoms, 144 k-points, bands at 1 k-point): 11 s on 16 vCPUs (Intel Xeon).", "Our DFT code, r²SCAN single point with band energies (4 atoms, 245 k-points, bands at 4 k-points): 6 s on 4 vCPUs (Intel Xeon).", "Our DFT code, r²SCAN DFPT Γ-point phonons, permittivity and Born charges with their ground state (4 atoms, 196 k-points, 600-point k-mesh for the density and further k-points of its own for the field's response): 38 s on 4 vCPUs (AMD EPYC).", "pydefect, finite-size charge corrections, 30 runs: 2 to 4 s each on 4 vCPUs, summing to 83 s.", "Its runs, timed or not, include those on the perfect crystal, and any on an element, but not those behind its hull of competing phases."]}}